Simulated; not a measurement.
{"formula": "Ce3S4", "space_group": "I-43d", "property": "a calculation that gave no result", "of": {"calculation": "a slab", "settings": {"faces": 3, "most_electrons": 2100, "hybrid_electrons": 1200, "states": true, "thickness": 12, "hybrid": false}, "face": "(1 0 0)", "cut": "3 of 3"}, "method": {"name": "a slab, for the crystal as relaxed in r²SCAN", "program": "dft"}, "notes": ["The remaining notes are on the crystal's structure and ground state.", "r²SCAN leaves the 4f electron of trivalent Ce at the Fermi level, which can make an insulator a metal. A partly filled 4f shell has several states in r²SCAN, and a calculation can end in one that is up to 0.1 eV per atom above the lowest.", "r²SCAN can give a metal moments that are too large, or that the real one lacks, and can choose the wrong order."], "caution": "Some of these results are doubtful; see the notes after them.", "structure": {"cell": {"a": 8.681}, "sites": [["Ce", "12a", 0.375, 0, 0.25], ["S", "16c", 0.074, 0.074, 0.074]], "relaxed_in": "r²SCAN", "starting_structure": "a calculated one from the Materials Project"}, "ground_state": {"method": "r²SCAN", "program": "dft", "energy_above_hull_meV_per_atom": 1, "magnetic_order": "ferromagnetic", "kind_of_order_is_decided_in_this_method": false}, "notes_on_the_results": {"notes": ["Those differ slightly, which adds to the error of any difference between the runs, and can by itself fail a check.", "The slab of (1 0 0) gave no values. A run needed more time or memory than it was given.", "The remaining notes are on the crystal's structure and ground state.", "The magnetic order is undecided, since an order that lay near or below parallel spins in rougher runs has no final run on this structure.", "A distortion to a lower symmetry shifts atoms by up to 0.02 Å, which is averaged out in the structure that is given."]}, "run_times": {"this_calculation": ["The learned potential PET-OMat, first guess at the structure, which DFT may not use (28 atoms): 12 s on 4 vCPUs (Intel Xeon).", "The learned potential PET-OMat, screening and relaxations of candidate slabs, 4 runs: from 52 s (at most 96 atoms, 1 face) to 99 s (at most 96 atoms, 7 faces) on 16 vCPUs, summing to 4.8 min.", "r²SCAN relaxation in a fixed cell, with its SCF unconverged, 8 runs (spin-polarised, cell with vacuum): from 22 min (28 atoms, 25 k-points) to 5.8 h (84 atoms, 9 k-points) on 16 vCPUs (AMD EPYC), summing to 31 h.", "r²SCAN relaxation in a fixed cell, unfinished (56 atoms, 15 k-points, spin-polarised, cell with vacuum): 5.0 h on 32 vCPUs (AMD EPYC).", "r²SCAN relaxation in a fixed cell, 3 runs (spin-polarised, cell with vacuum): from 6.7 min (28 atoms, 25 k-points, 7 steps) to 17 min (56 atoms, 15 k-points, 6 steps) on 16 vCPUs (AMD EPYC), summing to 38 min.", "r²SCAN single point, 3 runs (spin-polarised, cell with vacuum): from 6.8 min (28 atoms, 64 k-points) to 33 min (56 atoms, 40 k-points) on 16 vCPUs (AMD EPYC), summing to 58 min.", "r²SCAN single point, with its SCF unconverged, 3 runs (28 atoms, spin-polarised): from 41 min (384 k-points) to 84 min (400 k-points) on 16 vCPUs (AMD EPYC), summing to 3.4 h.", "r²SCAN single point, with its SCF unconverged, 2 runs (56 atoms, 192 k-points, spin-polarised): 2.3 to 4.3 h each on 32 vCPUs (AMD EPYC).", "r²SCAN single point, 3 runs (28 atoms, spin-polarised): from 68 min (384 k-points) to 4.7 h (400 k-points) on 32 vCPUs (Intel Xeon), summing to 7.4 h.", "r²SCAN single point, out of memory (56 atoms, 192 k-points, spin-polarised): 3 s on 32 vCPUs (AMD EPYC).", "r²SCAN relaxation in a fixed cell (28 atoms, 25 k-points, spin-polarised, cell with vacuum, 6 steps): 67 min on 32 vCPUs (AMD EPYC).", "r²SCAN relaxation in a fixed cell, out of memory, 3 runs (84 atoms, 9 k-points, spin-polarised, cell with vacuum): 3 to 4 s each on 32 vCPUs (AMD EPYC), summing to 10 s.", "Together these used 1227 vCPU-hours."]}}